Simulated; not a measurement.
{"formula": "Rb2CuMnS4", "space_group": "Fddd", "property": "effective masses", "method": {"name": "r²SCAN+rVV10 without spin–orbit coupling or phonons, as the bare bands' conductivity masses, averaged over each edge's carriers at 300 K", "program": "The DFT code and BoltzTraP2 26.3.1", "known_error": "We have no test on magnets, whose masses depend strongly on the functional."}, "notes": ["A carrier's mass is the harmonic mean over directions.", "The distance to the next band is the least at one k-point, among the states within 0.1 eV of the edge.", "A density-of-states mass is that of one band with both spins which would hold as many carriers.", "The moments are held in their order, which a real crystal may have lost at 300 K. Another order, even of nearly the same energy, can halve or double a heavy mass.", "Values are capped at 50 mₑ. A heavier mass is only rough, and the interpolation's noise can make it far too light.", "Coordinates of k are in the reciprocal axes of the conventional cell.", "The remaining notes are on the crystal's structure and ground state.", "r²SCAN+rVV10 can choose the wrong magnetic order, or give one to a crystal that really has none."], "caution": "Some of these results are doubtful; see the notes after them.", "structure": {"origin_choice": 2, "cell": {"a": 5.483, "b": 12.918, "c": 22.981}, "sites": [["Rb", "16g", 0.125, 0.125, 0.3027], ["Cu", "8a", 0.125, 0.125, 0.125], ["Mn", "8b", 0.125, 0.125, 0.625], ["S", "32h", 0.106, 0.2808, 0.8221]], "relaxed_in": "r²SCAN+rVV10", "starting_structure": "a calculated one from the Alexandria database"}, "values": {"electron_mass_mₑ": 1.1, "electron_masses_by_direction_mₑ": {"along b": 0.51, "along a": 2.4, "along c": 2.9}, "electron_density_of_states_mass_mₑ": 1.3, "effective_density_of_conduction_states_at_300_K_per_cm3": 3.6e+19, "conduction_bottom_at": "near k = (0.05, 1, 1)", "distance_to_the_next_conduction_band_of_its_spin_eV": 0.0, "distance_to_the_conduction_bottom_of_the_other_spin_eV": 1.02, "hole_mass_mₑ": 0.89, "hole_masses_by_direction_mₑ": {"along a": 0.37, "along c": 1.5, "along b": "over 50"}, "hole_density_of_states_mass_mₑ": 2.2, "effective_density_of_valence_states_at_300_K_per_cm3": 8.1e+19, "valence_top_at": "near k = (0.5, 0.04, 0.42)", "distance_to_the_next_valence_band_of_its_spin_eV": 0.0, "distance_to_the_valence_top_of_the_other_spin_eV": 0.19}, "ground_state": {"method": "r²SCAN+rVV10", "program": "dft", "energy_above_hull_meV_per_atom": 37, "magnetic_order": "ferromagnetic"}, "notes_on_the_results": {"notes": ["Holes, whose edge lies at a point near k = (0.5, 0.04, 0.42): 0.37 mₑ along a, 1.48 along c and 67 along b, with a harmonic mean of 0.89. Their density-of-states mass, that of one band with both spins which would hold as many carriers as all their valleys do, is 2.18 mₑ. At the edge's own wavevector, the next band of its spin lies 0.23 eV lower. Among the states within 0.1 eV of the edge, that vertical distance falls to zero. The other spin's edge lies about 0.19 eV lower.", "The gap of these bands, 0.24 eV, is well under HSE06's, 0.62, but HSE06 can overstate the gaps of such compounds, so either may be the nearer.", "The real crystal may be a metal, without these band edges.", "The remaining notes are on the crystal's structure and ground state.", "Calculated moments can open a gap as narrow as this crystal's in one that is really a metal, as r²SCAN's do in TaSe₂, though a real gap may also be wider."]}, "run_times": {"this_property": ["r²SCAN+rVV10 single point with band energies, 7 runs (16 atoms, 160 k-points, spin-polarised): from 22 s (bands at 42 k-points) to 2.0 min (bands at 269 k-points) on 16 vCPUs, summing to 7.1 min.", "BoltzTraP2, band interpolation and Boltzmann transport (16 atoms, 14 bands, 755 irreducible k-points): 19 s on 4 vCPUs (Intel Xeon).", "Together these used 1.9 vCPU-hours."]}}